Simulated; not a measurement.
{"formula": "Hf2Ni4ZnAl", "space_group": "P-3m1", "property": "relaxed structure and formation energy", "method": {"name": "r²SCAN", "program": "dft", "known_error": "On alloys and other crystals with few anions or none in our tests, it missed measured formation enthalpies by 0.05 eV per atom and volumes by 1.5% on average. Its competing phases and elements may have used any of our builds. Put on one zero, their energies agreed within 0.13 meV per atom in nine of ten, but about one magnetic run in fifty ended in another state."}, "notes": ["A learned potential took the relaxation's first steps, and DFT finished it. No distortion of lower symmetry was looked for, except any that an order of spins or orbitals brings, so the crystal may be unstable against one.", "The values with spin–orbit coupling rest on a further run, with no atom moved. All the others leave it out.", "The hull is built from a list of measured and predicted phases of these elements, in the same method. Most of those were relaxed by a learned potential and then loosely by DFT, which in a few left the potential's cell as it was.", "In our tests the cohesive energies of 22 transition metals missed by 0.4 eV per atom on average, and a compound carries its elements' errors in proportion.", "The states at the Fermi level are averaged over about 0.1 eV.", "A label such as Ni1 counts that element's sites, in the structure's order.", "Our list of phases has no other structure of this formula, so none was compared."], "values": {"formation_energy_eV_per_atom": -0.539, "energy_above_hull_meV_per_atom": 5, "cohesive_energy_eV_per_atom": 5.09, "band_gap_eV": 0.0, "states_at_fermi_level_per_eV_per_atom": 0.65, "unenhanced_sommerfeld_coefficient_mJ_per_K2_per_mol_of_atoms": 1.54, "density_g_per_cm3": 10.06, "volume_Å3_per_atom": 14.11, "magnetic_order": "none", "formation_energy_with_spin_orbit_eV_per_atom": -0.542, "band_gap_with_spin_orbit_eV": 0.0, "states_at_fermi_level_with_spin_orbit_per_eV_per_atom": 0.65, "dimensions_of_bonding": 3, "is_polar": false, "nearest_neighbours_Å": {"Ni–Al": 2.43, "Ni–Zn": 2.43, "Hf–Ni": 2.67}, "neighbours": {"Hf": "8 Ni (4 at 2.67 and 4 at 2.68 Å), 3 Zn at 3.06 Å and 3 Al at 3.08 Å", "Ni1": "3 Al at 2.43 Å, 4 Ni (1 at 2.62 and 3 at 2.70 Å) and 4 Hf at 2.68 Å", "Ni2": "3 Zn at 2.43 Å, 4 Ni (1 at 2.62 and 3 at 2.71 Å) and 4 Hf at 2.67 Å", "Zn": "6 Ni at 2.43 Å and 6 Hf at 3.06 Å", "Al": "6 Ni at 2.43 Å and 6 Hf at 3.08 Å"}, "shortest_distances_of_other_pairs_Å": {"Zn–Al": 3.98}, "lowest_mixture_of_other_formulas": [{"formula": "Ni2HfAl", "space_group": "P6_3/mmc", "share_of_atoms": 0.5, "formation_energy_eV_per_atom": -0.653, "structure_is_from": "Alexandria"}, {"formula": "HfNi2Zn", "space_group": "P6_3/mmc", "share_of_atoms": 0.5, "formation_energy_eV_per_atom": -0.435, "structure_is_from": "OQMD"}], "energy_above_that_mixture_meV_per_atom": 5}, "structure": {"cell": {"a": 4.046, "c": 7.962}, "sites": [["Hf", "2d", "1/3", "2/3", 0.2487], ["Ni", "2d", "1/3", "2/3", 0.5852], ["Ni", "2d", "1/3", "2/3", 0.9139], ["Zn", "1a", 0, 0, 0], ["Al", "1b", 0, 0, 0.5]], "relaxed_in": "r²SCAN", "before_relaxation": {"source": "a calculated one from the Open Quantum Materials Database", "space_group": "P-3m1", "cell": {"a": 4.085, "c": 7.981}, "sites": [["Hf", "2d", "1/3", "2/3", 0.2487], ["Ni", "2d", "1/3", "2/3", 0.5857], ["Ni", "2d", "1/3", "2/3", 0.9129], ["Zn", "1a", 0, 0, 0], ["Al", "1b", 0, 0, 0.5]]}}, "notes_on_the_results": {"notes": ["The formation energy is relative to hcp Hf, ferromagnetic fcc Ni, hcp Zn and fcc Al.", "The relaxed crystal is itself among the listed phases, one from OQMD.", "No lower state came from starting with parallel or opposed spins."]}, "run_times": {"relaxation_and_ground_state": ["The learned potential PET-OMat, first guess at the structure, which DFT may not use (8 atoms): 12 s on 4 vCPUs (AMD EPYC).", "r²SCAN single point, 10 runs (8 atoms): from 8 s (450 k-points, light settings) to 20 s (972 k-points) on 4 vCPUs (AMD EPYC), summing to 2.2 min.", "r²SCAN single point, 2 runs (16 atoms, 225 k-points, spin-polarised, light settings): 11 to 23 s each on 16 vCPUs.", "r²SCAN relaxation (8 atoms, 405 k-points, 5 steps): 10 s on 16 vCPUs (AMD EPYC).", "r²SCAN single point with band energies (8 atoms, 450 k-points, bands at 257 k-points): 9 s on 16 vCPUs (AMD EPYC).", "r²SCAN single point with density of states (8 atoms, 196 k-points, 1,568-point k-mesh for the density of states): 16 s on 4 vCPUs (AMD EPYC).", "r²SCAN+SOC single point with density of states (8 atoms, 196 k-points, 1,568-point k-mesh for the density of states): 25 s on 16 vCPUs (AMD EPYC).", "Together these used 31 vCPU-minutes."]}}